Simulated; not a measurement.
{"formula": "Ba2Ag3BiSb4", "space_group": "P-4m2", "property": "Bader charges", "method": {"name": "r²SCAN+rVV10, with Bader's analysis of the density", "program": "our DFT code", "known_error": "In our tests on over 100 crystals, our DFT code's and VASP's mean charges of an element differed by 0.01 e in the median, and by about 0.3 e at most, in perchlorates, where our DFT code's match a calculation with all the electrons."}, "notes": ["Sites are numbered by element in the order of the structure's list, and are given only where an element's atoms differ by 0.05 e or more.", "A Bader charge is not an oxidation state: in a salt it's usually smaller, and in an alloy it also counts how the atoms share the space.", "Our own script averages the atoms' charges, and gives any maximum of the density on a bond between two like atoms of a non-metal or metalloid to those atoms.", "Electrons between the atoms, as in an electride, count as an atom's unless the density has a maximum there.", "The values leave out spin–orbit coupling."], "values": {"mean_charges_e": {"Ba": 1.34, "Ag": -0.21, "Bi": 0.08, "Sb": -0.53}, "charges_of_unlike_sites_e": {"Ag1": -0.15, "Ag2": -0.25, "Sb1": -0.44, "Sb2": -0.46, "Sb3": -0.61}, "mean_basin_volumes_Å3": {"Ba": 29.2, "Ag": 23.5, "Bi": 31.3, "Sb": 33.3}}, "structure": {"cell": {"a": 5.137, "c": 11.127}, "sites": [["Ba", "2g", 0, 0.5, 0.267], ["Ag", "1a", 0, 0, 0], ["Ag", "2g", 0, 0.5, 0.6117], ["Bi", "1b", 0.5, 0.5, 0], ["Sb", "1c", 0.5, 0.5, 0.5], ["Sb", "1d", 0, 0, 0.5], ["Sb", "2g", 0, 0.5, 0.8591]], "relaxed_in": "r²SCAN+rVV10", "starting_structure": "a calculated one from the Alexandria database"}, "ground_state": {"method": "r²SCAN+rVV10", "program": "our DFT code", "energy_above_hull_meV_per_atom": 94, "magnetic_order": "none"}, "run_times": {"this_property": ["Our DFT code, r²SCAN+rVV10 single point with Bader charges (10 atoms, 294 k-points): 65 s on 4 vCPUs (Intel Xeon)."]}}